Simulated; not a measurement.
{"formula": "EuSe2", "space_group": "I4/mcm", "property": "relaxed structure and ground state", "method": {"name": "rev-vdW-DF2", "program": "VASP 6.6.1", "in_general": "The crystal is relaxed with density functional theory in VASP, a plane-wave PAW code, using rev-vdW-DF2, a nonlocal van der Waals functional, with spin. DFT starts from a learned potential's guess (PET-MAD or PET-OMat) where that lies near the starting structure, and from the starting structure too where the guess goes far. A few collinear magnetic orders are tried wherever a moment survives, and the relaxation keeps the starting symmetry unless such an order lowers it. All this is at 0 K, for perfectly ordered crystals, without zero-point energy, spin–orbit coupling or a Hubbard U. VASP gives the energies, forces and stresses, and our own optimiser moves the atoms and the cell, with the stress corrected for the finite cutoff.", "caveats": ["The ground state's runs didn't search the filling of the open d or f shell, so a state of lower energy, perhaps with a gap, may have been missed."]}, "caution": "Some of these results are doubtful; see the notes after them.", "structure": {"cell": {"a": 6.333, "c": 7.581}, "sites": [["Eu", "4a", 0, 0, 0.25], ["Se", "8h", 0.1407, 0.6407, 0]], "relaxed_in": "rev-vdW-DF2", "starting_structure": "a calculated one from the Alexandria database", "before_relaxation": {"space_group": "I4/mcm", "cell": {"a": 6.371, "c": 7.768}, "sites": [["Eu", "4a", 0, 0, 0.25], ["Se", "8h", 0.1379, 0.6379, 0]]}}, "values": {"volume_Å3_per_atom": 25.34, "density_g_per_cm3": 6.77, "formation_energy_eV_per_atom": -1.426, "band_gap_eV": 0.0, "magnetic_order": "antiferromagnetic", "net_spin_moment_μB_per_formula_unit": 0.0, "largest_atomic_spin_moment_μB": 6.69}, "notes_on_the_results": {"notes": ["Relaxed EuSe₂: space group I4/mcm, 6 atoms in the primitive cell, 25.34 Å³ per atom, 6.77 g/cm³", "Neighbours: Eu has 8 Se at 3.09 Å and 2 Eu at 3.79 Å [EuSe₈ square antiprism]. Se has 1 Se at 2.52 Å and 4 Eu at 3.09 Å.", "Formation energy: −1.426 eV per atom, from bcc Eu (space group Im-3m, antiferromagnetic in rev-vdW-DF2) and trigonal Se (space group P3_121).", "Magnetism: undecided, since the lowest states are too close to rank with confidence. One has a net moment of 6.9 μB per formula unit, and the results here are for another, which is antiferromagnetic, with no net moment. Spins are parallel out to 3.79 Å, and opposed in half of the Eu–Eu pairs at 4.48 Å and in half at 5.87 Å. The spins form alternating (110) layers, 4.5 Å apart. The pairs that Se bridges at over 140° are Eu–Se–Eu at 5.87 Å (143°), half opposed. The moments within atomic spheres, whose radii are about 0.4 of each atom's shortest bond and so grow with it, are Eu ±6.69; Se ±0.05 and 0.00 μB.", "This is the lowest state found from seven collinear starts. On the structure relaxed from parallel spins, rougher runs with fewer k-points give the states these energies in meV per Eu, by the share of Eu–Eu pairs that are opposed: this order (none at 3.79 Å, half at 4.48 Å and half at 5.87 Å), −1.8; parallel, 0; none at 3.79 Å, all at 4.48 Å and all at 5.87 Å, +0.6; all at 3.79 Å, half at 4.48 Å and half at 5.87 Å, +0.8. With the full k-points, and relaxed only where that promised a gain, this state lies 2.1 meV per Eu below parallel spins. Relaxing this order promised next to no gain, so its structure is the one to which the parallel start relaxed. The list leaves out further states, from +2.1 up.", "Band gap (rev-vdW-DF2): none, as the valence and conduction bands overlap, by at least 0.15 eV. The density of states at the Fermi level, averaged over about 0.1 eV, is 0.42 per eV per atom. But rev-vdW-DF2 puts europium's filled 4f states too high, which often closes a gap. The electrons here nearly fill whole bands, so the real crystal may well be a semiconductor."], "on_the_method": {"caveats": ["The density of states at the Fermi level, averaged over about 0.1 eV, is 0.42 per eV per atom. But rev-vdW-DF2 puts europium's filled 4f states too high, which often closes a gap."]}}, "run_times": {"this_calculation": ["The learned potential PET-OMat, first guess at the structure, which DFT may not use (6 atoms): 10 s on 4 vCPUs (AMD EPYC).", "VASP, rev-vdW-DF2 single point, 12 runs (spin-polarised): from 29 s (6 atoms, 3×3×3 k-mesh, light settings) to 6.5 min (12 atoms, 192 k-points) on 16 vCPUs, summing to 35 min.", "The learned potential PET-OMat, finite-difference Hessian to precondition DFT's relaxation (6 atoms): 12 s on 4 vCPUs (AMD EPYC).", "VASP, rev-vdW-DF2 relaxation (6 atoms, 5×5×5 k-mesh, spin-polarised, 5 steps): 4.3 min on 16 vCPUs (AMD EPYC).", "VASP, rev-vdW-DF2 single point with band energies (12 atoms, 192 k-points, bands at 91 k-points, spin-polarised): 14 min on 16 vCPUs (AMD EPYC).", "Together these used 14 vCPU-hours."]}}